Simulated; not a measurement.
{"formula": "LaIr2Sn2", "space_group": "P4/nmm", "property": "Bader charges", "method": {"name": "r²SCAN, with Bader's analysis of the density", "program": "our DFT code", "known_error": "In our tests on over 100 crystals, our DFT code's and VASP's mean charges of an element differed by 0.01 e in the median, and by about 0.3 e at most, in perchlorates, where our DFT code's match a calculation with all the electrons."}, "notes": ["Sites are numbered by element in the order of the structure's list, and are given only where an element's atoms differ by 0.05 e or more.", "A Bader charge is not an oxidation state: in a salt it's usually smaller, and in an alloy it also counts how the atoms share the space.", "Our own script averages the atoms' charges, and gives any maximum of the density on a bond between two like atoms of a non-metal or metalloid to those atoms.", "Electrons between the atoms, as in an electride, count as an atom's unless the density has a maximum there.", "The values leave out spin–orbit coupling."], "structure": {"origin_choice": 2, "cell": {"a": 4.484, "c": 10.897}, "sites": [["La", "2c", 0.25, 0.25, 0.2493], ["Ir", "2a", 0.75, 0.25, 0], ["Ir", "2c", 0.25, 0.25, 0.6327], ["Sn", "2b", 0.75, 0.25, 0.5], ["Sn", "2c", 0.25, 0.25, 0.8707]], "relaxed_in": "r²SCAN", "starting_structure": "a calculated one, made by putting other elements into a structure from the Materials Project or the Crystallography Open Database and relaxing it with the learned potential PET-OMat"}, "values": {"mean_charges_e": {"La": 1.65, "Ir": -1.32, "Sn": 0.49}, "charges_of_unlike_sites_e": {"Ir1": -1.04, "Ir2": -1.59}, "mean_basin_volumes_Å3": {"La": 22.0, "Ir": 25.0, "Sn": 18.8}}, "ground_state": {"method": "r²SCAN", "program": "our DFT code", "energy_above_hull_meV_per_atom": 0, "magnetic_order": "none"}, "run_times": {"this_property": ["Our DFT code, r²SCAN single point with Bader charges (10 atoms, 384 k-points): 32 s on 4 vCPUs (AMD EPYC)."]}}